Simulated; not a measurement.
{"formula": "La2Pt4GaGe3", "space_group": "P-4m2", "property": "plasma frequency and Fermi velocity", "method": {"name": "r²SCAN", "program": "The DFT code and BoltzTraP2 26.3.1", "known_error": "In our tests on 28 metals, its plasma frequencies missed the measured ones by 13% in the median and were mostly too high, most of all in the magnets Fe and FeSn, at 1.7 and 2.6 times the measured."}, "notes": ["BoltzTraP2 interpolated the bands from 660 irreducible k-points. The sums over the Fermi surface are at 300 K, without spin–orbit coupling. The plasma frequency is Drude's, unscreened. All electrons are taken to have one mean free path λ, which isn't calculated. Correlations that make electrons heavier are left out."], "structure": {"cell": {"a": 4.384, "c": 10.122}, "sites": [["La", "2g", 0, 0.5, 0.2535], ["Pt", "1a", 0, 0, 0], ["Pt", "1b", 0.5, 0.5, 0], ["Pt", "2g", 0, 0.5, 0.6267], ["Ga", "1c", 0.5, 0.5, 0.5], ["Ge", "1d", 0, 0, 0.5], ["Ge", "2g", 0, 0.5, 0.8719]], "relaxed_in": "r²SCAN", "starting_structure": "a calculated one from the Alexandria database"}, "values": {"plasma_frequency_eV": 4.15, "rms_fermi_velocity_1e5_m_per_s": 5.06, "resistivity_times_mean_free_path_1e-16_ohm_m2": 15.3, "lowest_plasma_frequency_eV": 2.1, "highest_plasma_frequency_eV": 4.86, "resistivity_times_mean_free_path_along_best_axis_1e-16_ohm_m2": 11.2, "resistivity_times_mean_free_path_along_worst_axis_1e-16_ohm_m2": 58.2}, "ground_state": {"method": "r²SCAN", "program": "dft", "energy_above_hull_meV_per_atom": 0, "magnetic_order": "none"}, "notes_on_the_results": {"notes": ["The plasma frequency is 4.86 eV in the ab plane and 2.10 along c, with a root mean square of 4.15. On their own k-mesh, these sums have 0.50 states per eV and atom at the Fermi level.", "The resistivity times λ is 11.2 × 10⁻¹⁶ Ω m² in the ab plane and 58.2 along c, with a harmonic mean of 15.3."]}, "run_times": {"this_property": ["r²SCAN single point with band energies (10 atoms, 256 k-points, bands at 50 k-points): 35 s on 4 vCPUs (AMD EPYC).", "r²SCAN single point with band energies, 6 runs (10 atoms, 256 k-points): from 15 s (bands at 115 k-points) to 38 s (bands at 320 k-points) on 16 vCPUs (AMD EPYC), summing to 3.0 min.", "BoltzTraP2, band interpolation and Boltzmann transport, 4 runs (10 atoms, 7 bands): from 4 s (50 irreducible k-points) to 7 s (660 irreducible k-points) on 4 vCPUs (AMD EPYC), summing to 19 s.", "Together these used 51 vCPU-minutes."]}}